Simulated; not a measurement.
{"material": "amorphous SiO₂/largely crystalline HfO₂ with an oxide layer of 75% Th and 25% B", "family": "dipole layers between amorphous silica and largely crystalline hafnia", "design": {"dopant": "B", "codopant": "Th", "share": 75}, "added_cations_1e14_per_cm2": {"B": 1.81, "Th": 5.44}, "method": "Learned potentials made this structure. NEP89 quenched the two films, and PET-MAD relaxed them, and then, with every mass set to 25 u, melted the middle of the stack at 5000 K, held it at 3200 K for 4.5 ps, cooled it to 1400 K in 9 ps and then to 100 K, and relaxed it. r²SCAN at 500 eV (PAW, Γ point, dipole correction) then relaxed it for up to 12 steps, towards 0.12 eV/Å. Atoms tagged 0 stayed where the potentials put them, and those tagged 2 moved as one body. The undoped stacks' and crystalline oxides' values were calculated beforehand in the DFT code, with the same PAW files. A threshold shift is the vacuum step of a blank, which is the same stack with a layer of HfO₂, less this stack's.", "check_against_measurements": "This method missed its check: for six elements, differences between mean shifts were 0.32 V off, where 0.25 was allowed and predicting no change gives 0.44. That supports a large change's direction, and not its size. The other quantities are unchecked. No measured shift was compared for B. No measured shift was compared for Th.", "limits": "There is no silicon channel, gate metal or fixed charge, and the layer was put at the interface by hand. The potentials have no explicit long-range electrostatics. PET-MAD's energies favour large dipoles more than r²SCAN's do, so it probably exaggerates differences between layers. The slab's free faces can set its gap. The melt's height is fixed by an assumed volume for each oxide, which the added thickness mostly repeats.", "note": "This is one small glass. Its step scatters from glass to glass by 0.6 to 1.2 V, depending on the layer, so only the mean of many is a prediction. A state's shares are as the DFT code divides it among the atoms, and another division would give other shares.", "zero_of_the_shifts": "The blank only adds HfO₂ to HfO₂, which should shift nothing, yet its vacuum step lies 0.26 ± 0.05 V from that of the stack with no layer, for an unknown cause. So the zero of these shifts is unsure by about that much, and those from the blank were mostly more negative than the measured ones.", "threshold_shift_of_all_cells_V": {"mean": -0.376, "standard_error": 0.064, "cells": 128, "mean_from_the_stack_with_no_layer": -0.111}, "r2SCAN": {"vacuum_step_hafnia_less_silica_eV": -1.762, "slab_gap_eV": 4.363, "highest_filled_state_shares": {"O": 0.96, "Si": 0.0, "Hf": 0.04, "Th": 0.0, "B": 0.0}, "lowest_empty_state_shares": {"O": 0.4, "Si": 0.0, "Hf": 0.56, "Th": 0.04, "B": 0.01}, "threshold_shift_V": 0.617, "largest_force_left_eV_per_angstrom": 0.06, "dopants": {"B": {"effective_coordination_number": 2.96, "oxygen_bond_angstrom": 1.377, "share_of_its_oxygens_on_Si": 0.0, "share_of_its_oxygens_on_Hf": 0.83}, "Th": {"effective_coordination_number": 5.49, "oxygen_bond_angstrom": 2.321, "share_of_its_oxygens_on_Si": 0.25, "share_of_its_oxygens_on_Hf": 0.69}}, "Si_O_Si_bridges": 44, "oxygens_on_one_Si": 8, "O_O_bonds": 0}, "structure_from_the_learned_potentials": {"cell_angstrom": [10.5, 10.5, 29.0], "elements": "O O O O O O O O O Si O O Si Si O Si Si Si O O O O O O O Si O O O O O Si O O O O O O O O O O Si Si Si O Si O O O Si O O O Si Si O O Si Si Si O Si O Si Si O O Si O Si Si O Hf O O Hf Hf Hf O O Hf Hf O O O O Hf O O O O Hf Hf Hf Hf Hf O O O O Hf Hf O O O Hf O Hf O O O Hf Hf O O Hf O O Hf O Hf O O O Hf Hf O O O O O O Hf O O O O O O O O O O O O O Th O O O O Th O B O Th O B Th Th O O Th O O O", "tags": "01101110110101000101001000100111001000011100110111111101000100000100111121112212122111121122111111222112222212221121222222121221111122122212111111111111111111111111111", "positions_angstrom": [[2.528, 2.356, 7.638], [3.286, 8.495, 10.476], [9.379, 10.484, 10.702], [9.384, 2.866, 5.365], [2.557, 2.085, 12.172], [1.007, 4.146, 11.476], [9.813, 10.099, 13.438], [5.701, 1.542, 8.023], [4.196, 2.028, 10.126], [1.939, 7.89, 9.834], [9.777, 0.232, 5.635], [1.499, 6.656, 10.843], [1.121, 2.605, 8.412], [9.402, 0.581, 12.211], [4.651, 5.591, 5.096], [5.046, 5.304, 8.25], [5.757, 1.38, 6.411], [9.909, 9.408, 9.621], [10.267, 6.33, 7.451], [7.856, 1.094, 12.515], [6.161, 8.542, 7.753], [0.676, 4.146, 8.255], [6.218, 6.245, 12.822], [8.3, 8.687, 6.083], [2.06, 7.514, 8.236], [2.782, 2.344, 6.019], [6.994, 8.73, 13.239], [6.246, 7.569, 5.31], [6.214, 5.723, 7.218], [9.356, 7.962, 9.962], [0.995, 9.221, 9.826], [1.722, 5.514, 12.022], [2.756, 3.814, 5.332], [6.211, 10.37, 5.936], [4.203, 0.019, 11.822], [10.495, 1.789, 7.571], [9.468, 9.701, 8.089], [2.093, 6.323, 5.926], [4.251, 1.66, 5.797], [6.113, 8.277, 10.729], [1.18, 2.065, 9.917], [7.329, 6.621, 9.338], [6.706, 8.83, 6.256], [8.045, 3.649, 5.952], [3.477, 9.084, 11.977], [5.246, 2.267, 12.532], [3.29, 5.213, 5.914], [6.78, 2.178, 10.401], [10.409, 1.868, 12.221], [4.792, 6.653, 9.11], [4.002, 1.58, 11.662], [5.522, 4.026, 9.093], [8.31, 1.248, 15.392], [0.919, 5.746, 13.464], [1.117, 7.121, 6.965], [6.868, 2.289, 12.019], [1.428, 1.684, 5.371], [7.371, 4.934, 5.123], [9.78, 4.975, 8.217], [1.16, 2.553, 11.46], [6.162, 5.963, 5.613], [6.855, 2.518, 5.975], [9.676, 9.382, 6.519], [8.59, 4.231, 7.392], [10.389, 1.69, 5.939], [6.086, 7.655, 9.199], [3.717, 4.89, 7.444], [0.492, 8.458, 6.273], [6.016, 7.803, 12.344], [9.384, 5.249, 9.732], [5.56, 2.439, 9.352], [8.644, 6.581, 10.269], [3.485, 9.191, 23.905], [9.761, 2.129, 16.237], [10.108, 3.86, 15.101], [3.382, 0.659, 15.157], [1.736, 2.79, 23.474], [1.737, 8.039, 23.472], [10.118, 7.223, 16.706], [6.988, 6.75, 23.841], [4.893, 3.251, 16.184], [3.485, 5.375, 22.374], [5.236, 8.038, 23.473], [10.401, 0.212, 20.261], [4.073, 6.131, 15.114], [7.084, 9.168, 16.968], [6.959, 5.977, 20.112], [10.49, 0.125, 22.374], [1.667, 10.241, 18.385], [0.146, 2.756, 19.874], [10.484, 3.941, 23.898], [5.235, 9.505, 22.085], [1.727, 1.413, 19.698], [5.129, 1.715, 19.781], [5.026, 6.819, 19.749], [1.338, 4.923, 15.294], [3.175, 2.185, 16.319], [8.129, 8.675, 19.045], [10.487, 6.751, 23.841], [3.488, 1.501, 23.847], [1.737, 4.254, 22.083], [3.489, 6.835, 16.824], [10.163, 9.727, 18.525], [8.739, 9.509, 22.081], [1.738, 1.528, 21.893], [8.74, 6.78, 21.886], [8.736, 2.788, 23.467], [10.487, 9.192, 23.898], [8.598, 1.928, 19.755], [6.984, 3.939, 23.894], [5.233, 1.526, 21.887], [6.988, 1.499, 23.838], [8.808, 6.794, 19.803], [3.698, 9.627, 18.363], [5.236, 6.777, 21.889], [6.747, 2.928, 19.227], [5.235, 2.789, 23.468], [8.736, 4.258, 22.079], [8.742, 1.529, 21.885], [10.486, 5.374, 22.372], [1.739, 6.776, 21.889], [6.987, 0.123, 22.372], [10.415, 7.718, 18.699], [3.486, 3.942, 23.9], [8.854, 3.555, 17.635], [6.985, 5.374, 22.372], [3.486, 0.124, 22.378], [5.205, 6.095, 17.842], [0.909, 1.22, 15.753], [3.564, 0.156, 20.23], [2.642, 3.551, 14.879], [3.64, 5.46, 20.254], [1.739, 9.503, 22.081], [8.738, 8.041, 23.469], [3.368, 2.76, 19.952], [3.486, 6.75, 23.844], [10.487, 1.5, 23.844], [5.234, 4.256, 22.078], [3.366, 7.684, 18.874], [6.987, 9.19, 23.898], [2.573, 5.106, 17.224], [10.128, 9.243, 16.465], [6.94, 4.844, 15.231], [9.198, 0.995, 18.054], [5.704, 8.748, 18.898], [1.414, 7.049, 15.892], [0.127, 5.147, 17.266], [8.079, 9.56, 14.917], [7.025, 0.642, 20.237], [1.861, 2.511, 17.909], [8.527, 5.906, 17.844], [8.64, 6.444, 11.853], [4.866, 4.618, 13.807], [10.297, 5.508, 20.214], [6.958, 8.908, 18.28], [3.27, 5.207, 12.365], [8.535, 5.32, 13.657], [4.488, 8.13, 12.785], [9.354, 4.809, 17.616], [1.765, 4.557, 19.267], [6.428, 4.291, 17.286], [8.912, 7.133, 15.147], [7.308, 3.681, 12.669], [1.736, 9.774, 14.944], [3.347, 8.86, 16.523], [4.475, 1.021, 17.956], [2.152, 9.241, 12.872]]}, "structure_after_r2SCAN": {"cell_angstrom": [10.5, 10.5, 29.0], "elements": "O O O O O O O O O Si O O Si Si O Si Si Si O O O O O O O Si O O O O O Si O O O O O O O O O O Si Si Si O Si O O O Si O O O Si Si O O Si Si Si O Si O Si Si O O Si O Si Si O Hf O O Hf Hf Hf O O Hf Hf O O O O Hf O O O O Hf Hf Hf Hf Hf O O O O Hf Hf O O O Hf O Hf O O O Hf Hf O O Hf O O Hf O Hf O O O Hf Hf O O O O O O Hf O O O O O O O O O O O O O Th O O O O Th O B O Th O B Th Th O O Th O O O", "tags": "01101110110101000101001000100111001000011100110111111101000100000100111121112212122111121122111111222112222212221121222222121221111122122212111111111111111111111111111", "positions_angstrom": [[2.528, 2.356, 7.638], [3.289, 8.628, 10.4], [9.356, 10.528, 10.665], [9.384, 2.866, 5.365], [2.565, 2.257, 12.156], [0.929, 4.259, 11.448], [9.729, 10.237, 13.397], [5.701, 1.542, 8.023], [4.188, 2.113, 10.106], [1.936, 8.022, 9.774], [9.777, 0.232, 5.635], [1.44, 6.8, 10.746], [1.121, 2.605, 8.412], [9.368, 0.692, 12.136], [4.651, 5.591, 5.096], [5.046, 5.304, 8.25], [5.757, 1.38, 6.411], [9.95, 9.464, 9.6], [10.267, 6.33, 7.451], [7.821, 1.186, 12.47], [6.161, 8.542, 7.753], [0.676, 4.146, 8.255], [6.083, 6.379, 12.71], [8.3, 8.687, 6.083], [2.06, 7.514, 8.236], [2.782, 2.344, 6.019], [6.846, 8.901, 13.138], [6.246, 7.569, 5.31], [6.214, 5.723, 7.218], [9.542, 7.966, 9.911], [1.047, 9.391, 9.735], [1.637, 5.669, 11.901], [2.756, 3.814, 5.332], [6.211, 10.37, 5.936], [4.208, 0.149, 11.819], [10.495, 1.789, 7.571], [9.468, 9.701, 8.089], [2.093, 6.323, 5.926], [4.251, 1.66, 5.797], [6.049, 8.378, 10.659], [1.186, 2.112, 9.928], [7.386, 6.759, 9.27], [6.706, 8.83, 6.256], [8.045, 3.649, 5.952], [3.41, 9.242, 11.896], [5.256, 2.406, 12.507], [3.29, 5.213, 5.914], [6.791, 2.213, 10.371], [10.416, 1.94, 12.191], [4.815, 6.642, 9.128], [4.003, 1.71, 11.652], [5.558, 4.045, 9.083], [8.184, 1.685, 15.156], [0.862, 6.057, 13.299], [1.117, 7.121, 6.965], [6.866, 2.429, 11.977], [1.428, 1.684, 5.371], [7.371, 4.934, 5.123], [9.78, 4.975, 8.217], [1.152, 2.675, 11.439], [6.162, 5.963, 5.613], [6.855, 2.518, 5.975], [9.676, 9.382, 6.519], [8.59, 4.231, 7.392], [10.389, 1.69, 5.939], [6.074, 7.688, 9.174], [3.717, 4.89, 7.444], [0.492, 8.458, 6.273], [5.897, 7.941, 12.256], [9.359, 5.28, 9.726], [5.566, 2.462, 9.331], [8.683, 6.669, 10.202], [3.056, 9.786, 23.662], [9.554, 2.581, 16.09], [9.908, 4.3, 14.974], [3.131, 1.097, 14.908], [1.306, 3.385, 23.232], [1.307, 8.634, 23.23], [9.838, 7.683, 16.519], [6.558, 7.345, 23.598], [4.573, 3.675, 16.07], [3.056, 5.97, 22.131], [4.807, 8.633, 23.23], [9.965, 0.768, 20.028], [3.69, 6.445, 14.907], [6.692, 9.712, 16.782], [6.536, 6.483, 19.887], [10.06, 0.72, 22.131], [1.251, 10.739, 18.185], [-0.281, 3.294, 19.658], [10.054, 4.536, 23.655], [4.805, 10.1, 21.842], [1.303, 1.941, 19.443], [4.721, 2.217, 19.539], [4.627, 7.374, 19.519], [1.149, 5.355, 15.152], [2.848, 2.546, 16.138], [7.715, 9.191, 18.855], [10.057, 7.346, 23.598], [3.058, 2.096, 23.604], [1.307, 4.85, 21.84], [3.192, 7.322, 16.557], [9.745, 10.213, 18.319], [8.309, 10.104, 21.838], [1.309, 2.123, 21.65], [8.31, 7.375, 21.644], [8.306, 3.383, 23.225], [10.058, 9.788, 23.656], [8.231, 2.458, 19.507], [6.554, 4.534, 23.651], [4.803, 2.121, 21.644], [6.558, 2.094, 23.595], [8.389, 7.311, 19.569], [3.255, 10.103, 18.16], [4.806, 7.372, 21.646], [6.328, 3.445, 19.005], [4.805, 3.384, 23.225], [8.306, 4.853, 21.837], [8.312, 2.124, 21.642], [10.056, 5.969, 22.13], [1.309, 7.372, 21.647], [6.557, 0.718, 22.129], [10.014, 8.226, 18.517], [3.057, 4.537, 23.658], [8.515, 4.032, 17.459], [6.556, 5.97, 22.13], [3.057, 0.719, 22.136], [4.885, 6.685, 17.612], [0.694, 1.65, 15.568], [3.139, 0.703, 20.004], [2.386, 3.94, 14.711], [3.247, 6.011, 20.027], [1.31, 10.098, 21.838], [8.308, 8.636, 23.226], [2.957, 3.292, 19.684], [3.056, 7.345, 23.602], [10.057, 2.095, 23.602], [4.804, 4.851, 21.836], [2.952, 8.182, 18.641], [6.557, 9.786, 23.655], [2.266, 5.614, 17.063], [9.768, 9.706, 16.289], [6.626, 5.138, 15.086], [8.818, 1.487, 17.831], [5.291, 9.309, 18.715], [1.123, 7.53, 15.694], [-0.203, 5.633, 17.128], [7.787, 9.985, 14.762], [6.601, 1.178, 20.003], [1.379, 3.021, 17.666], [8.167, 6.373, 17.648], [8.545, 6.649, 11.775], [4.609, 4.827, 13.737], [9.888, 6.047, 19.995], [6.547, 9.46, 18.094], [3.192, 5.346, 12.164], [8.286, 5.614, 13.602], [4.368, 8.25, 12.716], [9.016, 5.288, 17.447], [1.377, 5.085, 19.062], [6.085, 4.817, 17.164], [8.622, 7.523, 15.019], [7.377, 3.814, 12.558], [1.45, 10.202, 14.681], [3.047, 9.347, 16.303], [4.026, 1.498, 17.723], [2.043, 9.47, 12.702]]}, "run_times": ["melt and quench of 2 cells with the learned potential PET-MAD, 64 runs (167 atoms): 2,367 to 5,486 s each on 4 vCPUs (AMD EPYC, Intel Xeon).", "r²SCAN relaxation, 128 runs (167 atoms): 151 to 1,305 s each on 16 vCPUs (AMD EPYC, Intel Xeon).", "HSE06 single point, 4 runs (167 atoms): 779 to 1,494 s each on 16 vCPUs (AMD EPYC, Intel Xeon)."]}